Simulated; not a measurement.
{"material": "Fm-3m ScSb(100) on Fm-3m Au(100)", "family": "joints between two conductors", "design": {"substrate": "Au", "film": "ScSb", "fit": 1}, "method": "One abrupt interface between two stoichiometric slabs in vacuum, at 0 K, with the film strained to the substrate. Each crystal was relaxed beforehand in r²SCAN+rVV10 in VASP. The learned potential PET-MAD ranked its faces and endings, and with D3 chose the arrangement, and but for a ferromagnet set the film's thinning and inner displacements and each slab's far face, which DFT holds as they are. r²SCAN+rVV10 in our DFT code (PAW, 480 eV, dipole correction) relaxed up to 6 Å on each side of the interface, and the same atoms of each slab alone, for up to three pairs of endings. The values are those of the pair with the highest work of separation less what its two cuts cost in the potential.", "check_against_measurements": {"summary": "The works were compared with published values for 30 pairs. The 6 pairs of solid elements, whose values rest on estimated surface energies, were 0.27 J/m² off (root mean square), but the 24 of a metal on a carbide, nitride or boride, mostly measured as liquid drops and then raised by 28% (the median by which the solid metals' calculated surface energies exceed their liquids' measured surface tensions), were 1.3 J/m² too high on average, and their differences hardly beat predicting none (1.15 against 1.26 J/m²). The work functions of 41 faces, nearly all of elements, were 0.31 eV off, and 0.11 eV too low on average. Works between other compounds, and the distance, are unchecked. About a fifth of the library was added after this comparison: most of its magnets, ordered alloys and semimetals, every crystal of over 24 atoms, and those with Pr, Nd or a noble gas.", "properties": {"work of separation": {"bar": "missed, with an error in a change of 1.18 J/m², against a bar of 0.45 and 1.44 for predicting no change", "least_change_taken_as_resolved": "1.45 J/m²"}, "contact potential": {"bar": "missed, with an error in a change of 0.41 eV, against a bar of 0.30 and 0.82 for predicting no change", "least_change_taken_as_resolved": "0.45 eV"}}}, "warnings": ["Nothing tests whether the two crystals would react, or whether this interface could be grown. Other faces, endings or oxygen contents can give very different values."], "substrate": {"formula": "Au", "space_group": "Fm-3m", "lattice_lengths_A": [4.112, 4.112, 4.112], "face": "(100)", "cells_in_the_ending": 1, "outer_planes_before_relaxing": "Au, Au at 2.1 Å", "bare_work_function_eV": 5.2}, "film": {"formula": "ScSb", "space_group": "Fm-3m", "lattice_lengths_A": [5.872, 5.872, 5.872], "face": "(100)", "cells_in_the_ending": 1, "outer_planes_before_relaxing": "ScSb, ScSb at 2.9 Å", "bare_work_function_eV": 4.33}, "fit": "1 cell of ScSb(100) on 2 of Au(100), with [01-1] along [001], in 16.9 Å² and 20 atoms; the film is strained by −1.0% and −1.0% in the plane and +0.5% along its normal", "values": {"work_of_separation_J_per_m2": 1.86, "shortest_distance_across_A": 2.95, "contact_potential_eV": -0.87}, "standard_errors": {}, "definitions": {"work_of_separation_J_per_m2": "The energy to part the interface into two relaxed slabs, with the film still strained.", "shortest_distance_across_A": "The shortest distance between an atom of the substrate and one of the film.", "contact_potential_eV": "The film's work function less the substrate's, on the bare faces that join."}, "search": ["the learned potential PET-MAD, with D3's dispersion, relaxed 32 placings, and has a work of separation of 2.04 J/m² for this one", "ScSb ends, before relaxing and in one cell of its face, in ScSb, ScSb at 2.9 Å"], "other_endings": [], "bonding": "shortest distance across 2.95 Å (Sb–Au, the film's atom first); contacts within 1.17 times their covalent radii and 0.7 Å of both atoms' shortest: Sb–Au 23.7 per nm² at 2.95–2.96 Å, Sc–Au 23.7 per nm² at 3.06–3.07 Å", "structure": {"cell_A": [[2.907, 2.907, 0.0], [-2.907, 2.907, 0.0], [0.0, 0.0, 34.56]], "symbols": "Au Au Au Au Au Au Au Au Au Au Au Au Sc Sb Sc Sb Sc Sb Sc Sb", "substrate_atoms": 12, "positions_from_the_learned_potential_A": [[-1.45, 4.35, 6.53], [0.0, 5.81, 8.57], [-1.45, 4.36, 10.64], [0.01, 0.01, 12.7], [1.46, 1.47, 14.77], [0.01, 0.02, 16.85], [1.46, 4.35, 6.53], [0.0, 2.9, 8.57], [-1.45, 1.46, 10.64], [0.01, 2.92, 12.7], [-1.44, 1.47, 14.76], [0.01, 2.93, 16.85], [-1.43, 1.49, 27.71], [1.48, 1.48, 28.03], [-1.43, 4.39, 24.97], [-1.43, 1.48, 24.87], [-1.43, 1.49, 21.97], [1.48, 1.49, 22.01], [1.47, 1.48, 19.13], [-1.43, 1.48, 19.01]], "relaxed_positions_A": [[-1.45, 4.35, 6.53], [0.0, 5.81, 8.57], [-1.45, 4.36, 10.64], [0.01, 0.01, 12.68], [1.46, 1.47, 14.74], [0.01, 0.02, 16.81], [1.46, 4.35, 6.53], [0.0, 2.9, 8.57], [-1.45, 1.46, 10.64], [0.01, 2.92, 12.68], [-1.44, 1.47, 14.69], [0.01, 2.92, 16.81], [-1.43, 1.48, 27.67], [1.48, 1.48, 27.99], [-1.43, 4.38, 24.93], [-1.43, 1.48, 24.84], [-1.43, 1.48, 21.94], [1.47, 1.48, 21.96], [1.47, 1.47, 19.08], [-1.44, 1.47, 18.93]], "largest_force_eV_per_A": 0.01}, "run_times": ["structure search with the learned potential PET-MAD and D3 (20 atoms): 49 s on 16 vCPUs (AMD EPYC).", "r²SCAN+rVV10 relaxation of a slab in our DFT code, 3 runs (8 to 20 atoms): 12 to 43 s each on 16 vCPUs (AMD EPYC).", "r²SCAN+rVV10 single point of a slab in our DFT code, 3 runs (8 to 20 atoms): 7 to 22 s each on 16 vCPUs (AMD EPYC)."]}